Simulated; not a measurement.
{"series": "The residual resistivity of amorphous Ca–Al", "what_changes": "the share of Al", "about": "These values are gathered from the members' own records, and the series may have further members that aren't given here. A pair of members is compared in the methods that have both. The methods disagree on it if two put it in opposite orders, each by more than any stated margin, and it's otherwise too close to tell if one is within that margin. Signs are counted likewise. A percentage is null where the mean size is within the margin. Agreement between methods doesn't show that they're right.", "quantities": [{"quantity": "the residual resistivity, in µΩ·cm", "methods_and_checks": ["The Kubo–Greenwood formula on plane-wave DFT in VASP, with our own extrapolation from an added scattering rate η to none, in three glasses of about 140 atoms that a learned potential quenched, with their atoms at rest after relaxations by a learned potential and then PBEsol. The cells' scatter leaves a value unsure by several per cent or more, in all the methods alike, so close members' order is unsure. We haven't tested the size of the glass's cell, or the speed of its quench. This method missed its lab check on glasses. r²SCAN (or PBEsol, for one with moments) was off by a factor of 1.5 on average, where our limit for passing is 1.35, against the measured resistivities of 14 amorphous alloys of transition metals with Si, Al or N. It was too low for 12 of them, and sevenfold too low for the richest in Si. It also put two of Ti with Si in the wrong order, among three pairs that differ only in composition. All were of two elements, only one had N, and none had Cu, Ru, Rh, Ir, B, C, O or two transition metals."], "members": [{"member": "66.7 at.% Al", "r²SCAN": 188.0, "PBEsol": 164.0, "LDA": 164.0}, {"member": "80.0 at.% Al", "r²SCAN": 102.0, "PBEsol": 92.3, "LDA": 92.5}], "agreement": {"margin": 10.0, "all methods": {"on_each_member's_sign": {"agree": 2, "disagree": 0}, "on_each_pair's_order": {"agree": 1, "disagree": 0}}, "PBEsol against r²SCAN": {"on_each_member's_sign": {"agree": 2, "disagree": 0}, "on_each_pair's_order": {"agree": 1, "disagree": 0}, "mean_difference": -16.9, "mean_absolute_difference_as_percent_of_the_mean_size": 11.6, "mean_absolute_difference_in_changes_between_members_as_percent_of_their_mean_size": 16.6}, "LDA against r²SCAN": {"on_each_member's_sign": {"agree": 2, "disagree": 0}, "on_each_pair's_order": {"agree": 1, "disagree": 0}, "mean_difference": -16.8, "mean_absolute_difference_as_percent_of_the_mean_size": 11.6, "mean_absolute_difference_in_changes_between_members_as_percent_of_their_mean_size": 16.9}}}]}